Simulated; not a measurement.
{"formula": "Fe2TaGa", "space_group": "Fm-3m", "property": "magnetic ordering temperature, exchange couplings and magnons", "method": {"name": "r²SCAN linear response, with a classical Monte Carlo", "program": "The DFT code and UppASD 6.0.2"}, "notes": ["The spins are turned slightly, with all the electrons free to relax, and the energy is mapped on E = −Σ J e·e over pairs of unit vectors, so a positive J favours parallel spins.", "The Curie–Weiss temperature is much rougher than an ordering temperature, and can have the wrong sign where couplings compete.", "A coupling's neighbours are the number of such pairs that an atom of its first site has, on average.", "The values leave out spin–orbit coupling.", "The remaining notes are on the crystal's structure and ground state.", "r²SCAN puts the magnetic metals Cr, Fe and Co too low in energy beside many of their compounds, so one that has been made can seem unstable, most of all where that element is among its competing phases.", "r²SCAN can give a metal moments that are too large, or that the real one lacks, and can choose the wrong order."], "caution": "Some of these results are doubtful; see the notes after them.", "structure": {"cell": {"a": 5.972}, "sites": [["Fe", "8c", 0.25, 0.25, 0.25], ["Ta", "4a", 0, 0, 0], ["Ga", "4b", 0.5, 0.5, 0.5]], "relaxed_in": "r²SCAN", "starting_structure": "a calculated one from the Open Quantum Materials Database"}, "values": {"neel_temperature_K": 509, "mean_field_temperature_K": 809, "curie_weiss_temperature_K": -732, "model_keeps_the_order": true, "magnon_bandwidth_meV": 710, "fastest_magnon_speed_km_per_s": 120, "mean_spins_with_what_they_induce_μB": {"Fe": 1.5}, "chief_couplings": [{"pair": "Fe–Fe", "distance_Å": 2.99, "neighbours": 4, "spins": "parallel", "J_meV": 35.5}, {"pair": "Fe–Fe", "distance_Å": 2.99, "neighbours": 2, "spins": "opposed", "J_meV": 7.1}, {"pair": "Fe–Fe", "distance_Å": 4.22, "neighbours": 12, "spins": "67% opposed", "J_meV": -21.3}, {"pair": "Fe–Fe", "distance_Å": 5.17, "neighbours": 4, "spins": "opposed", "J_meV": -19.4}, {"pair": "Fe–Fe", "distance_Å": 5.17, "neighbours": 4, "spins": "opposed", "J_meV": -0.1}, {"pair": "Fe–Fe", "distance_Å": 5.97, "neighbours": 4, "spins": "parallel", "J_meV": 4.0}, {"pair": "Fe–Fe", "distance_Å": 5.97, "neighbours": 2, "spins": "parallel", "J_meV": -1.3}, {"pair": "Fe–Fe", "distance_Å": 6.68, "neighbours": 8, "spins": "opposed", "J_meV": 1.8}, {"pair": "Fe–Fe", "distance_Å": 6.68, "neighbours": 16, "spins": "parallel", "J_meV": -0.7}, {"pair": "Fe–Fe", "distance_Å": 8.45, "neighbours": 4, "spins": "parallel", "J_meV": -2.5}, {"pair": "Fe–Fe", "distance_Å": 8.45, "neighbours": 8, "spins": "parallel", "J_meV": 0.4}, {"pair": "Fe–Fe", "distance_Å": 8.96, "neighbours": 30, "spins": "33% opposed", "J_meV": {"from": -2.8, "to": 2.2}}]}, "ground_state": {"method": "r²SCAN", "program": "dft", "energy_above_hull_meV_per_atom": 56, "magnetic_order": "antiferromagnetic"}, "notes_on_the_results": {"notes": ["The state that began with all its spins parallel has lost its moments, and lies 14 meV per spin above this order in r²SCAN, which is far less than parallel spins do in the model. So its spins don't follow the model, and none of these values can be relied on.", "In this calculation it is a metal.", "All of one atom's couplings add up to: Fe +299 meV. In such a sum each counts as positive where it favours this order. The model fades them out between 12 and 24 Å, and each sum is of the faded ones, though the chief couplings are given whole. Pairs that the crystal's symmetry relates have different couplings in this order, which no Heisenberg model on a rigid lattice would give. One cause may be that the order strains the cell, so that the pairs' lengths differ from those listed by up to 0.10 Å. The couplings are therefore averaged for all but the magnons, and then add up to: Fe +209 meV. In the model, parallel spins lie 199 meV per spin above this order, with the structure held.", "This order isn't quite stable in the model, but cooling it in UppASD finds nothing that is lower by a thousandth of its energy.", "In one direction its order has next to no stiffness, since its layers or chains are hardly coupled or since couplings cancel, and a lone layer or chain of such spins never quite orders. So the Monte Carlo's figure is only an estimate: the temperature at which the order spreads across the finite sample that was simulated, or across one of its layers. Whether and where the real crystal orders would depend on its anisotropy and on quantum fluctuations, which are left out. Couplings that oppose this order cancel 49% of those that favour it. The Monte Carlo's figure is sensitive to errors in that share.", "The magnons are from linear spin-wave theory without anisotropy. The higher magnons would be broadened by the electrons' spin flips.", "The response is on a k-mesh of 864 points, with a smearing of 0.1 eV.", "A metal's distant couplings converge slowly. In our test on 142 metals of up to 16 atoms, by the force theorem, a k-mesh 1.5 times as fine, with the couplings faded out by 36 Å, changed the mean-field temperature by a median 1%. It changed those stiffnesses and magnon speeds that we would give as values by a median 3%, and one in ten by over 14%, and it reversed the order's stability against small turns in 9 of the metals.", "The remaining notes are on the crystal's structure and ground state.", "In its magnetic order, a distortion strains the crystal by up to 1.1%, which is averaged out in the structure that is given."]}, "run_times": {"this_property": ["r²SCAN single point (8 atoms, 150 k-points, spin-polarised, light settings): 8 s on 4 vCPUs (AMD EPYC).", "r²SCAN single point with exchange couplings (8 atoms, 864 k-points, spin-polarised): 9.8 min on 4 vCPUs (Intel Xeon).", "UppASD, classical Heisenberg Monte Carlo temperature scan with the model's ground state and spin waves (4 spins and 4,288 couplings per cell, supercells of some thousands of spins): 20 min on 4 vCPUs (AMD EPYC).", "Together these used 2.0 vCPU-hours."]}}